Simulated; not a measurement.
{"formula": "EuO", "space_group": "Fm-3m", "property": "the band gap in LAK, TASK, mTASK or HLE17, semilocal stand-ins for a hybrid", "method": {"name": "a meta-GGA made for gaps, starting from the crystal as relaxed in r²SCAN", "program": "VASP 6.6.1", "settings": {"functional": "LAK"}, "run_in": "LAK", "in_general": "Each meta-GGA is self-consistent on the ground state's structure and magnetic order, without spin–orbit coupling. In our tests against measured gaps, mean errors for s–p semiconductors and wide-gap insulators were: TASK +0.1 and −0.5 eV, mTASK +0.4 and +0.5, LAK −0.2 and −2.4, HLE17 −0.3 and −1.7, and r²SCAN −0.6 and −2.5. All were low for oxides with empty d shells, and TASK averaged −0.7 in oxides and fluorides. VASP gives the levels, and our own scripts find the band edges. Any check in GPAW calls Libxc through a wrapper of our own for LAK and HLE17, and makes some of its PAW files afresh.", "caveats": ["In an insulator, potentials of this kind put the f levels of Eu too near the Fermi level. So a real gap that involves them usually comes out too small, and is often missing where the shell holds electrons.", "The ground state's runs didn't search the filling of the open d or f shell, so a state of lower energy, perhaps with a gap, may have been missed."]}, "notes": ["In an insulator, potentials of this kind put the f levels of Eu too near the Fermi level. So a real gap that involves them usually comes out too small, and is often missing where the shell holds electrons."], "structure": {"cell": {"a": 5.047}, "sites": [["Eu", "4a", 0, 0, 0], ["O", "4b", 0.5, 0.5, 0.5]], "relaxed_in": "r²SCAN", "starting_structure": "a measured one from the Crystallography Open Database"}, "values": {"band_gap_in_LAK_in_eV": 0, "excess_of_the_least_direct_gap_over_the_band_gap_in_LAK_in_eV": null}, "notes_on_the_results": {"notes": ["Band gap in LAK, by VASP, on the structure and in the magnetic order that r²SCAN gave: none, as the valence and conduction bands overlap, by at least 0.18 eV. It keeps the ground state's symmetry and order of moments, so a gapped state with the orbitals or the charges ordered otherwise would be missed.", "Band gap in r²SCAN itself, by our DFT code in the ground state: none, as the valence and conduction bands overlap, by at least 0.29 eV.", "Moments within atomic spheres in LAK: Eu 6.70 μB (r²SCAN has 6.65)."]}, "run_times": {"this_calculation": ["VASP, LAK ground state and band-edge search, including its r²SCAN start (2 atoms, 9×9×9 k-mesh, spin-polarised): 1.8 min on 16 vCPUs (AMD EPYC)."]}}